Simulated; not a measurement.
{"formula": "Ba4Pt2Zn", "space_group": "Cm", "property": "electric field gradients and quadrupole couplings", "method": {"name": "r²SCAN", "program": "dft", "known_error": "These runs use's own PAW data, which differ from the ground state's."}, "notes": ["The gradients are for atoms at rest. Vzz is the tensor's principal value of largest size. A coupling is the size of eQVzz/h, for the isotope's tabulated quadrupole moment Q (Stone, IAEA, INDC(NDS)-0833, 2021). A site's number counts its element's sites in the structure's order.", "Spin–orbit coupling is left out, which can move the gradients at and beside Pt. In our tests it moved some heavy elements' by next to nothing, and Bi's in Bi₂Se₃ by over half."], "caution": "Some of these results are doubtful; see the notes after them.", "values": {"sites": {"Ba1": {"Vzz_1e21_V_per_m2": -3.14, "asymmetry": 0.62, "isotope": "137Ba", "quadrupole_coupling_size_MHz": 17.9, "highest_NQR_line_MHz": 9.51}, "Ba2": {"Vzz_1e21_V_per_m2": -2.78, "asymmetry": 0.23, "isotope": "137Ba", "quadrupole_coupling_size_MHz": 15.9, "highest_NQR_line_MHz": 8.0}, "Ba3": {"Vzz_1e21_V_per_m2": -2.49, "asymmetry": 0.54, "isotope": "137Ba", "quadrupole_coupling_size_MHz": 14.2, "highest_NQR_line_MHz": 7.45}, "Ba4": {"Vzz_1e21_V_per_m2": -3.55, "asymmetry": 0.5, "isotope": "137Ba", "quadrupole_coupling_size_MHz": 20.2, "highest_NQR_line_MHz": 10.5}, "Ba5": {"Vzz_1e21_V_per_m2": 4.29, "asymmetry": 0.24, "isotope": "137Ba", "quadrupole_coupling_size_MHz": 24.5, "highest_NQR_line_MHz": 12.3}, "Ba6": {"Vzz_1e21_V_per_m2": 10.4, "asymmetry": 0.08, "isotope": "137Ba", "quadrupole_coupling_size_MHz": 59.5, "highest_NQR_line_MHz": 29.8}, "Pt1": {"Vzz_1e21_V_per_m2": 7.11, "asymmetry": 0.82, "Vzz_axis": "along c"}, "Pt2": {"Vzz_1e21_V_per_m2": 11.7, "asymmetry": 0.69, "Vzz_axis": "along c"}, "Pt3": {"Vzz_1e21_V_per_m2": -13.2, "asymmetry": 0.9, "Vzz_axis": "towards a neighbouring Zn"}, "Zn1": {"Vzz_1e21_V_per_m2": -2.62, "asymmetry": 0.45, "isotope": "67Zn", "quadrupole_coupling_size_MHz": 7.73, "highest_NQR_line_MHz": 2.24}, "Zn2": {"Vzz_1e21_V_per_m2": 4.94, "asymmetry": 0.62, "isotope": "67Zn", "quadrupole_coupling_size_MHz": 14.6, "highest_NQR_line_MHz": 4.11}}}, "structure": {"cell": {"a": 12.873, "b": 9.727, "c": 8.661, "beta": 108.77}, "sites": [["Ba", "2a", 0, 0, 0], ["Ba", "2a", 0.0033, 0, 0.5072], ["Ba", "2a", 0.4724, 0, 0.9787], ["Ba", "2a", 0.4854, 0, 0.5135], ["Ba", "4b", 0.2147, 0.2337, 0.8578], ["Ba", "4b", 0.2373, 0.237, 0.3698], ["Pt", "2a", 0.2691, 0, 0.1363], ["Pt", "2a", 0.2684, 0, 0.6335], ["Pt", "4b", 0.426, 0.2746, 0.7148], ["Zn", "2a", 0.7748, 0, 0.1352], ["Zn", "2a", 0.8007, 0, 0.658]], "relaxed_in": "r²SCAN", "starting_structure": "a calculated one from the Alexandria database"}, "ground_state": {"method": "r²SCAN", "program": "dft", "energy_above_hull_meV_per_atom": 80, "magnetic_order": "none"}, "notes_on_the_results": {"notes": ["By Löwdin's projections in the DFT code, Pt1's d orbitals hold 9.23 electrons, and dxy + dx²−y² − (dxz + dyz)/2 − dz² is +0.01, with z along the axis of Vzz; Pt2's d orbitals hold 9.19 electrons, and dxy + dx²−y² − (dxz + dyz)/2 − dz² is 0.00, with z along the axis of Vzz; Pt3's d orbitals hold 9.22 electrons, and dxy + dx²−y² − (dxz + dyz)/2 − dz² is 0.00, with z along the axis of Vzz. These counts move charge from anions to cations, so they compare only between sites with like neighbours, and to about 0.03 electron. A positive imbalance makes Vzz more positive, but uneven p orbitals, which aren't counted, often outweigh it.", "The gradient at Pt1, Pt2 and Pt3 is what is left of large parts that cancel.", "At Ba1, Ba2, Ba3, Ba4, Ba5, Ba6, Zn1 and Zn2, a coarser mesh of k-points may change the gradient by up to a quarter, or by 0.04 × 10²¹ V/m² where it is small.", "We haven't compared a gradient at Pt1, Pt2 and Pt3 with measurement, so the known error doesn't cover it.", "Where the asymmetry is near 1, Vzz's sign and axis say little."]}, "run_times": {"this_property": ["r²SCAN single point with electric field gradients (14 atoms, 384 k-points): 60 s on 16 vCPUs (Intel Xeon).", "r²SCAN single point with electric field gradients on a coarser k-mesh as a check (14 atoms, 180 k-points): 3.8 min on 4 vCPUs (Intel Xeon).", "r²SCAN single point (14 atoms, 180 k-points): 74 s on 16 vCPUs (Intel Xeon).", "Together these used 51 vCPU-minutes."]}}